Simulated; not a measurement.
{"formula": "ZrS2", "space_group": "R-3m", "property": "surface energy and band edges", "of": {"face": "(0 0 0 1)", "termination": "S, with Zr at 1.44 Å, S at 2.88 Å and S at 5.99 Å beneath it as cut"}, "method": {"name": "r²SCAN+rVV10 on a slab, with HSE06 for the band edges that are marked so", "program": "dft", "known_error": "In our tests on ten faces, ionisation energies were on average 0.4 eV off in HSE06 and 0.8 in r²SCAN, and up to 1.1 and 1.7 too low (MgO), and seven faces' affinities 0.3 and 0.4 eV off on average, and up to 0.9 and 1.2; the surface energy is untested."}, "notes": ["Layers, chains or molecules can stay where the learned potential left them, with forces under the limit, so the outer atoms' moves are unsure.", "The cut breaks no bond between nearest neighbours.", "The slab is bare and stoichiometric. A learned potential (PET-OMat) chose its cut and starting positions, from which r²SCAN+rVV10 relaxed it, with its middle held. A reconstruction may have been missed.", "The remaining notes are on the crystal's structure and ground state.", "The gap in r²SCAN+rVV10 is typically 20 to 30% too narrow, by our tests."], "structure": {"cell": {"a": 3.676, "c": 35.553}, "sites": [["Zr", "6c", 0, 0, 0.0824], ["S", "6c", 0, 0, 0.2104], ["S", "6c", 0, 0, 0.3752]], "relaxed_in": "r²SCAN+rVV10", "starting_structure": "a calculated one from the Alexandria database", "slab": {"atoms": 12, "thickness_A": 23.7, "surface_cell": {"a": 3.68, "b": 3.68, "gamma": 120.0}}}, "values": {"surface_energy_J_per_m2": 0.15, "cleavage_energy_meV_per_A2": 19.3, "ionisation_energy_eV": 6.6, "electron_affinity_eV": 5.47, "ionisation_energy_hse06_eV": 6.9, "electron_affinity_hse06_eV": 5.27, "gap_at_face_eV": 1.13, "tensile_surface_stress_averaged_over_directions_N_per_m": -0.1, "outer_atoms_move_out_from_slab_middle_A": {"S": 0.01}}, "measured": ["Measured on ZrS2 (P-3m1): ionisation energy 6.9 eV (single crystal, (001) face, photoemission threshold)."], "ground_state": {"method": "r²SCAN+rVV10", "program": "dft", "energy_above_hull_meV_per_atom": 0, "magnetic_order": "none"}, "notes_on_the_results": {"notes": ["Another cut of this face gives 0.14 J/m²."]}, "run_times": {"this_property": ["The learned potential PET-OMat, first guess at the structure, which DFT may not use (6 atoms): 6 s on 4 vCPUs (AMD EPYC).", "The learned potential PET-OMat, screening and relaxations of candidate slabs (at most 128 atoms, 14 faces): 3.6 min on 16 vCPUs (AMD EPYC).", "r²SCAN+rVV10 relaxation in a fixed cell, 4 runs (25 k-points, cell with vacuum): from 10 s (6 atoms, 3 steps) to 12 s (12 atoms, 2 steps) on 4 vCPUs (Intel Xeon), summing to 43 s.", "r²SCAN+rVV10 single point, 7 runs: from 8 s (6 atoms, 36 k-points, cell with vacuum) to 12 s (12 atoms, 36 k-points, cell with vacuum) on 4 vCPUs (Intel Xeon), summing to 65 s.", "r²SCAN+rVV10 single point with band energies, 4 runs: from 7 s (6 atoms, 64 k-points, bands at 1 k-point) to 22 s (12 atoms, 36 k-points, bands at 16 k-points, cell with vacuum) on 4 vCPUs (Intel Xeon), summing to 57 s.", "HSE06 single point with band energies, 2 runs (6 atoms, 121 k-points): 13 s (bands at 2 k-points) and 14 s (bands at 1 k-point) on 16 vCPUs (AMD EPYC).", "HSE06 single point, 2 runs (6 atoms, 16 k-points, cell with vacuum): 7 to 9 s each on 16 vCPUs (Intel Xeon).", "Together these used 80 vCPU-minutes.", "These runs were for 2 cuts of its faces together."]}}